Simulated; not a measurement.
{"material": "amorphous SiO₂/largely crystalline HfO₂ with an oxide layer of 50% Ba and 50% La, at 3.6×10¹⁴ cations/cm²", "family": "thinner and thicker dipole layers between amorphous silica and largely crystalline hafnia", "design": {"dopant": "La", "codopant": "Ba", "share": 50, "cations": 4}, "added_cations_1e14_per_cm2": {"Ba": 1.81, "La": 1.81}, "method": "Learned potentials made this structure. NEP89 quenched the two films, and PET-MAD relaxed them, and then, with every mass set to 25 u, melted the middle of the stack at 5000 K, held it at 3200 K for 4.5 ps, cooled it to 1400 K in 9 ps and then to 100 K, and relaxed it. r²SCAN at 500 eV (PAW, Γ point, dipole correction) then relaxed it for up to 12 steps, towards 0.12 eV/Å. Atoms tagged 0 stayed where the potentials put them, and those tagged 2 moved as one body. The undoped stacks' and crystalline oxides' values were calculated beforehand in the DFT code, with the same PAW files. A threshold shift is the vacuum step of a blank, which is the same stack with a layer of HfO₂, less this stack's. The blank's layer has as many cations as this one. What HSE06 adds to the blank is taken from a blank with eight. No cell was tested for whether bonds still join the silica to the hafnia.", "check_against_measurements": "At this dose the method failed its check. With La, Al and Y, mean shifts from the blank were 0.165 V off, where predicting no shift gives 0.166, though the three came out in the measured order. From the stack with no layer, which wasn't the check's zero, they were 0.05 V off. The measured values were interpolated or scaled from other doses, and the other elements and quantities are unchecked at this one. No measured shift was compared for Ba. Measured with La alone, in other stacks: −55 mV for each 10¹⁴/cm² (Suarez-Segovia et al., IEEE Electron Device Letters), and −0.35 V from a cap of unknown dose (Sato et al., VLSI Symposium 2008).", "limits": "There is no silicon channel, gate metal or fixed charge, and the layer was put at the interface by hand. The potentials have no explicit long-range electrostatics. PET-MAD's energies favour large dipoles more than r²SCAN's do, so it probably exaggerates differences between layers. The slab's free faces can set its gap. The melt's height is fixed by an assumed volume for each oxide, which the added thickness mostly repeats.", "note": "This is one small glass. Its step scatters from glass to glass by 0.6 to 1.2 V, depending on the layer, so only the mean of many is a prediction. A state's shares are as the DFT code divides it among the atoms, and another division would give other shares.", "zero_of_the_shifts": "The blank only adds HfO₂ to HfO₂, which should shift nothing, yet its vacuum step lies 0.21 ± 0.05 V from that of the stack with no layer, for an unknown cause. So the zero of these shifts is unsure by about that much, and those from the blank were mostly more negative than the measured ones.", "threshold_shift_of_all_cells_V": {"mean": -0.642, "standard_error": 0.069, "cells": 128, "mean_from_the_stack_with_no_layer": -0.429}, "r2SCAN": {"vacuum_step_hafnia_less_silica_eV": 0.045, "slab_gap_eV": 3.029, "highest_filled_state_shares": {"O": 0.94, "Si": 0.0, "Hf": 0.05, "Ba": 0.0, "La": 0.0}, "lowest_empty_state_shares": {"O": 0.59, "Si": 0.37, "Hf": 0.01, "Ba": 0.01, "La": 0.03}, "threshold_shift_V": -1.717, "largest_force_left_eV_per_angstrom": 0.088, "dopants": {"Ba": {"effective_coordination_number": 4.65, "oxygen_bond_angstrom": 2.591, "share_of_its_oxygens_on_Si": 0.45, "share_of_its_oxygens_on_Hf": 0.73}, "La": {"effective_coordination_number": 5.24, "oxygen_bond_angstrom": 2.384, "share_of_its_oxygens_on_Si": 0.36, "share_of_its_oxygens_on_Hf": 0.73}}, "Si_O_Si_bridges": 44, "oxygens_on_one_Si": 8, "O_O_bonds": 0}, "structure_from_the_learned_potentials": {"cell_angstrom": [10.5, 10.5, 28.0], "elements": "O Si O O O O O O O O O O O Si Si Si O O Si Si O O O O Si Si O Si Si O Si O Si O O O O Si O Si Si O O O Si O O O O O Si O O O O O O O Si O Si O Si O O Si Si Si Si O O O Hf O O Hf Hf O O O O O O O O O O O O Hf O O O Hf O Hf O O O O O O Hf O Hf O O Hf Hf Hf O O Hf O O O Hf Hf O O O O Hf O Hf Hf O Hf O Hf O Hf O O Hf Hf O O O Hf O O O Hf O Ba O O Ba O La La O", "tags": "011001110001000011001101111100011001001110000010100101100001111000110011111211222221112122211112112122211122112122221122112121221122211222111212111111111", "positions_angstrom": [[9.02, 7.674, 6.022], [9.864, 8.015, 11.277], [3.283, 7.394, 10.664], [6.569, 7.898, 8.632], [5.704, 0.952, 7.674], [5.438, 8.348, 11.786], [3.67, 6.288, 15.495], [2.911, 1.472, 9.926], [7.184, 9.766, 6.084], [5.627, 4.313, 5.456], [6.888, 3.154, 7.34], [0.202, 4.839, 12.519], [9.786, 10.264, 5.982], [10.114, 6.482, 6.36], [3.222, 9.884, 6.302], [6.782, 3.162, 5.712], [9.308, 7.038, 12.48], [2.116, 1.149, 17.198], [4.653, 4.762, 6.722], [9.652, 3.538, 5.996], [5.63, 6.13, 10.302], [8.661, 4.84, 13.963], [3.261, 10.345, 7.854], [5.454, 2.487, 9.748], [4.912, 5.275, 15.767], [4.84, 4.222, 12.841], [1.887, 9.47, 9.716], [9.78, 5.907, 13.49], [9.175, 4.836, 8.618], [6.327, 1.685, 5.222], [5.993, 0.391, 6.15], [6.995, 9.929, 10.191], [2.018, 7.84, 9.743], [0.166, 2.249, 5.855], [3.303, 5.57, 6.297], [6.446, 5.417, 15.129], [5.41, 5.811, 7.687], [2.508, 6.942, 6.714], [4.93, 0.502, 11.454], [7.219, 4.187, 14.366], [7.74, 8.795, 9.303], [2.224, 7.022, 8.307], [3.272, 8.268, 6.222], [9.987, 6.098, 7.952], [8.67, 9.215, 6.512], [1.891, 0.118, 5.681], [8.609, 7.858, 10.266], [4.352, 3.371, 7.558], [9.677, 2.349, 12.012], [10.084, 5.055, 5.55], [0.534, 0.724, 6.384], [9.754, 4.345, 10.086], [1.067, 7.062, 6.002], [0.676, 7.358, 10.545], [6.454, 3.959, 12.906], [8.748, 9.251, 8.134], [8.274, 3.358, 5.14], [9.363, 3.619, 7.58], [5.638, 2.512, 8.147], [1.703, 6.582, 17.166], [6.128, 9.85, 11.572], [4.433, 5.766, 12.423], [9.977, 3.784, 11.55], [4.597, 10.316, 5.582], [0.81, 0.624, 8.014], [6.348, 6.304, 8.887], [4.32, 1.853, 10.756], [4.685, 6.96, 11.32], [2.168, 0.381, 8.904], [7.698, 5.417, 8.882], [10.045, 9.5, 11.821], [4.36, 4.074, 14.399], [1.565, 0.165, 15.456], [7.211, 0.867, 18.806], [4.895, 4.05, 16.928], [1.96, 0.788, 22.427], [1.922, 10.165, 18.775], [0.189, 6.169, 19.246], [3.71, 7.186, 22.858], [3.709, 9.993, 22.799], [7.208, 9.995, 22.807], [7.211, 1.937, 22.857], [3.71, 4.744, 22.804], [7.19, 8.915, 19.122], [9.027, 3.696, 17.276], [1.949, 3.689, 17.261], [8.95, 4.79, 20.851], [1.96, 9.083, 16.887], [8.959, 7.512, 21.043], [8.959, 0.79, 22.429], [5.458, 10.038, 20.845], [7.056, 10.217, 12.842], [0.181, 6.482, 14.664], [5.463, 10.286, 18.681], [0.27, 8.987, 19.216], [1.96, 6.038, 22.431], [9.217, 9.039, 17.063], [3.626, 6.171, 18.866], [8.949, 10.039, 20.845], [6.948, 3.553, 19.018], [7.208, 4.746, 22.812], [5.459, 4.79, 20.85], [5.461, 0.789, 22.431], [5.402, 1.453, 17.141], [5.461, 5.084, 18.778], [5.355, 6.39, 17.118], [3.71, 1.934, 22.857], [0.211, 3.375, 21.331], [0.144, 2.386, 17.427], [1.795, 5.173, 18.781], [1.958, 4.786, 20.849], [9.29, 6.433, 17.018], [3.712, 8.624, 21.328], [1.961, 2.26, 21.04], [5.46, 7.511, 21.046], [1.957, 10.035, 20.844], [0.189, 7.755, 16.389], [9.088, 5.182, 18.71], [0.208, 9.994, 22.797], [0.211, 7.186, 22.857], [3.738, 0.891, 19.068], [3.597, 8.824, 19.104], [0.21, 8.623, 21.327], [3.791, 3.65, 19.259], [7.21, 3.38, 21.334], [9.032, 10.223, 18.686], [7.211, 7.188, 22.86], [3.711, 3.375, 21.331], [0.232, 3.631, 19.17], [7.361, 2.379, 17.393], [0.212, 1.935, 22.856], [8.959, 6.04, 22.434], [5.462, 2.262, 21.045], [7.25, 6.085, 18.851], [3.579, 7.557, 17.357], [5.461, 6.039, 22.435], [8.96, 2.263, 21.043], [0.209, 4.744, 22.802], [0.434, 1.84, 15.317], [3.667, 2.414, 17.737], [5.166, 9.103, 17.02], [1.96, 7.509, 21.041], [0.156, 9.359, 14.828], [7.21, 8.629, 21.331], [0.232, 0.954, 18.852], [5.327, 0.552, 14.69], [7.221, 2.827, 15.23], [8.946, 1.174, 17.099], [1.833, 4.458, 14.855], [2.994, 0.397, 14.267], [7.289, 7.666, 17.116], [9.351, 0.299, 13.433], [4.13, 3.046, 11.897]]}, "structure_after_r2SCAN": {"cell_angstrom": [10.5, 10.5, 28.0], "elements": "O Si O O O O O O O O O O O Si Si Si O O Si Si O O O O Si Si O Si Si O Si O Si O O O O Si O Si Si O O O Si O O O O O Si O O O O O O O Si O Si O Si O O Si Si Si Si O O O Hf O O Hf Hf O O O O O O O O O O O O Hf O O O Hf O Hf O O O O O O Hf O Hf O O Hf Hf Hf O O Hf O O O Hf Hf O O O O Hf O Hf Hf O Hf O Hf O Hf O O Hf Hf O O O Hf O O O Hf O Ba O O Ba O La La O", "tags": "011001110001000011001101111100011001001110000010100101100001111000110011111211222221112122211112112122211122112122221122112121221122211222111212111111111", "positions_angstrom": [[9.02, 7.674, 6.022], [9.82, 7.998, 11.281], [3.244, 7.373, 10.645], [6.569, 7.898, 8.632], [5.704, 0.952, 7.674], [5.39, 8.335, 11.727], [3.513, 6.126, 15.314], [2.889, 1.49, 9.878], [7.184, 9.766, 6.084], [5.627, 4.313, 5.456], [6.888, 3.154, 7.34], [0.141, 4.76, 12.46], [9.786, 10.264, 5.982], [10.114, 6.482, 6.36], [3.222, 9.884, 6.302], [6.782, 3.162, 5.712], [9.25, 6.971, 12.432], [1.895, 0.952, 17.02], [4.653, 4.762, 6.722], [9.652, 3.538, 5.996], [5.606, 6.115, 10.282], [8.55, 4.729, 13.83], [3.261, 10.345, 7.854], [5.457, 2.475, 9.739], [4.754, 5.105, 15.611], [4.751, 4.185, 12.73], [1.885, 9.47, 9.705], [9.686, 5.807, 13.414], [9.175, 4.836, 8.618], [6.327, 1.685, 5.222], [5.993, 0.391, 6.15], [6.972, 9.936, 10.156], [1.984, 7.838, 9.745], [0.166, 2.249, 5.855], [3.303, 5.57, 6.297], [6.325, 5.261, 15.026], [5.41, 5.811, 7.687], [2.508, 6.942, 6.714], [4.888, 0.486, 11.393], [7.109, 4.06, 14.222], [7.737, 8.792, 9.303], [2.224, 7.022, 8.307], [3.272, 8.268, 6.222], [9.987, 6.098, 7.952], [8.67, 9.215, 6.512], [1.891, 0.118, 5.681], [8.58, 7.828, 10.246], [4.352, 3.371, 7.558], [9.663, 2.254, 11.922], [10.084, 5.055, 5.55], [0.534, 0.724, 6.384], [9.747, 4.297, 10.048], [1.067, 7.062, 6.002], [0.637, 7.364, 10.526], [6.356, 3.907, 12.748], [8.748, 9.251, 8.134], [8.274, 3.358, 5.14], [9.363, 3.619, 7.58], [5.638, 2.512, 8.147], [1.528, 6.386, 17.024], [6.082, 9.831, 11.52], [4.372, 5.745, 12.373], [9.95, 3.693, 11.491], [4.597, 10.316, 5.582], [0.81, 0.624, 8.014], [6.348, 6.304, 8.887], [4.291, 1.84, 10.71], [4.645, 6.94, 11.288], [2.168, 0.381, 8.904], [7.698, 5.417, 8.882], [9.968, 9.484, 11.799], [4.256, 3.961, 14.261], [1.46, -0.047, 15.28], [7.018, 0.677, 18.612], [4.713, 3.853, 16.745], [1.741, 0.54, 22.218], [1.717, 9.953, 18.585], [-0.008, 5.931, 19.075], [3.49, 6.939, 22.65], [3.49, 9.746, 22.59], [6.989, 9.748, 22.598], [6.992, 1.689, 22.648], [3.491, 4.496, 22.596], [6.972, 8.713, 18.906], [8.822, 3.493, 17.07], [1.747, 3.473, 17.054], [8.73, 4.543, 20.642], [1.828, 8.885, 16.703], [8.739, 7.264, 20.834], [8.74, 0.542, 22.22], [5.239, 9.791, 20.637], [6.969, 10.157, 12.814], [0.08, 6.341, 14.601], [5.269, 10.077, 18.488], [0.068, 8.739, 18.948], [1.741, 5.79, 22.222], [8.952, 8.861, 16.838], [3.434, 5.957, 18.707], [8.729, 9.791, 20.636], [6.745, 3.338, 18.825], [6.988, 4.498, 22.604], [5.239, 4.542, 20.641], [5.242, 0.541, 22.222], [5.211, 1.262, 16.958], [5.26, 4.877, 18.605], [5.147, 6.191, 16.966], [3.49, 1.687, 22.648], [-0.009, 3.127, 21.122], [-0.066, 2.165, 17.231], [1.601, 4.949, 18.594], [1.738, 4.538, 20.64], [9.108, 6.245, 16.861], [3.492, 8.376, 21.119], [1.741, 2.012, 20.831], [5.241, 7.264, 20.837], [1.738, 9.787, 20.635], [0.003, 7.599, 16.31], [8.889, 4.961, 18.527], [-0.012, 9.746, 22.588], [-0.009, 6.939, 22.648], [3.533, 0.68, 18.863], [3.402, 8.616, 18.915], [-0.009, 8.376, 21.118], [3.569, 3.431, 19.052], [6.99, 3.132, 21.125], [8.8, 10.015, 18.481], [6.992, 6.94, 22.651], [3.491, 3.127, 21.122], [0.023, 3.397, 18.953], [7.157, 2.191, 17.205], [-0.008, 1.687, 22.647], [8.739, 5.793, 22.225], [5.243, 2.014, 20.836], [7.049, 5.869, 18.665], [3.383, 7.345, 17.202], [5.242, 5.792, 22.226], [8.741, 2.015, 20.834], [-0.011, 4.497, 22.593], [0.253, 1.589, 15.084], [3.463, 2.203, 17.545], [4.972, 8.916, 16.812], [1.74, 7.261, 20.833], [0.018, 9.188, 14.709], [6.99, 8.381, 21.122], [0.009, 0.725, 18.646], [5.185, 0.294, 14.602], [7.093, 2.656, 15.009], [8.729, 0.973, 16.867], [1.71, 4.297, 14.71], [2.879, 0.261, 14.099], [7.092, 7.43, 16.925], [9.234, 0.295, 13.468], [4.009, 3.047, 11.785]]}, "run_times": ["melt and quench of 2 cells with the learned potential PET-MAD, 64 runs (153 atoms): 1,863 to 4,908 s each on 4 vCPUs (AMD EPYC, Intel Xeon).", "r²SCAN relaxation, 128 runs (153 atoms): 119 to 816 s each on 16 vCPUs (AMD EPYC, Intel Xeon).", "HSE06 single point, 4 runs (153 atoms): 329 to 444 s each on 16 vCPUs (AMD EPYC)."]}